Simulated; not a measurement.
{"formula": "Sb2Te2S", "space_group": "R-3m", "property": "point defect", "of": {"defect": "interstitial H"}, "method": {"name": "DD-RSH-CAM supercell at one k-point, with the atoms held where r²SCAN+rVV10 left them after a search in PBEsol, and corrected for its size", "program": "VASP 6.6.1, with our DFT code for the band gap and the permittivities, and pydefect 0.10.1 for the correction", "known_error": "Hydrogen's levels were 0.13 eV from measured ones on average in eight semiconductors."}, "notes": ["Those differ slightly, which adds to the error of any difference between the runs, and can by itself fail a check.", "Charges from +1 to −1 were calculated, in a supercell of 50 atoms whose images lie 11.0 Å apart. There, at one mean-value k-point, away from Γ, VASP relaxed twelve defect structures with PBEsol, and then, with r²SCAN+rVV10, the best at each charge that the defect held. A relaxation stops, often at its first step in the second functional, once it is predicted to gain under 4 meV more in the first or 8 meV in the second, and that gain is counted. One that runs out of steps may have up to 50 meV left. The size correction (after Kumagai and Oba) uses a static permittivity of 17 to 156 by axis, from our DFT code's perturbation theory with r²SCAN. That functional gives this crystal a direct gap of only 0.30 eV, so the permittivity is a rough one, from a coarse k-mesh that avoids the points of high symmetry.", "Only its likeliest places were calculated, so a lower one may have been missed. Only the nearest neighbours are listed, so longer bonds may be left out.", "A shallow level's depth isn't the hybrid's own, since the model takes its mass and permittivity from the study in r²SCAN.", "The remaining notes are on the crystal's structure and ground state.", "Without spin–orbit coupling, a narrow gap in r²SCAN+rVV10 of a compound of Sb, Te, Hg or Tl can be too wide as well as too narrow.", "With spin–orbit coupling a gap in r²SCAN+rVV10 is usually too narrow, so it needn't be nearer the real one than the gap without."], "structure": {"cell": {"a": 4.156, "c": 30.055}, "sites": [["Sb", "6c", 0, 0, 0.3887], ["Te", "6c", 0, 0, 0.2199], ["S", "3a", 0, 0, 0]], "relaxed_in": "r²SCAN+rVV10", "starting_structure": "a calculated one from the Alexandria database"}, "values": {"host_band_gap_eV": 0.31, "stable_charges": [1, 0], "transition_levels": [{"charges": "+1/0", "above_valence_band_eV": 0.31, "below_conduction_band_eV": 0.0, "kind": "shallow donor"}]}, "ground_state": {"method": "r²SCAN+rVV10", "program": "our DFT code", "energy_above_hull_meV_per_atom": 2, "magnetic_order": "none"}, "notes_on_the_results": {"notes": ["VASP then ran DD-RSH-CAM on three of the defect's structures and on the perfect cell, with the atoms held. Those are the states that were stable in r²SCAN or might become so, and the hybrid hasn't tested any other charge. The valence-band top is the perfect cell's highest level, moved by r²SCAN's step from its k-point to the true top, and the gap of 0.3 eV is DD-RSH-CAM's by our DFT code. Spin–orbit coupling is left out, and may narrow that gap by up to a few tenths of an eV. DD-RSH-CAM's share of exact exchange falls from 100% at short range to 4% at long range, which is the inverse of the crystal's electronic permittivity, and is half way between at 0.4 Å.", "As the Fermi level rises through the gap, the defect's charge goes from +1 to 0. (+1/0) is shallow: no deeper state of its electron was found, and a hydrogen-like model with a calculated band mass of 0.14 free-electron masses binds it by under 0.01 eV. No negative state was found to be stable in the gap (though the crossing (+1/−1) lies only 0.18 eV inside the conduction band).", "Counting from the valence-band top, the study from r²SCAN+rVV10's energies, in HSE06's gap of 0.5 eV, has (+1/0) shallow, under 0.01 eV from the conduction-band bottom by a hydrogen-like model.", "At a charge of +1, it has 1 S at 1.41 Å.", "In DD-RSH-CAM some of the charge is in a band at a charge of 0, so that state is left out.", "These further numbers aren't settled. A state at a charge of 0 isn't counted, since some of the charge is in a band. If it is counted, then by DD-RSH-CAM's own states, at +1, 0 and −1, (+1/0) lies 0.32 eV inside the conduction band. The energy of so spread an electron depends on the cell. At its one k-point, the perfect crystal's lowest empty level lies 0.43 eV above the conduction-band bottom, and the electron gains up to 0.07 eV by exchange with itself."]}, "run_times": {"this_property": ["Our DFT code, r²SCAN DFPT permittivity and Born charges with their ground state (5 atoms, 338 k-points, further k-points of its own for the field's response): 46 s on 16 vCPUs (AMD EPYC).", "Our DFT code, RPA@r²SCAN dielectric matrix at one q-point with its ground state (5 atoms, 4 k-points, 1,345 empty bands, 150 eV screening cutoff): 11 s on 16 vCPUs (AMD EPYC).", "Our DFT code, DD-RSH-CAM single point (5 atoms, 100 k-points): 28 s on 16 vCPUs (AMD EPYC).", "Our DFT code, DD-RSH-CAM's screened stand-in single point with band energies, 4 runs (5 atoms, 100 k-points): from 42 s (bands at 3 k-points) to 53 s (bands at 4 k-points) on 16 vCPUs (AMD EPYC), summing to 3.2 min.", "Our DFT code, r²SCAN single point, 2 runs (5 atoms): 6 s (100 k-points) and 8 s (338 k-points) on 4 vCPUs (AMD EPYC).", "Our DFT code, r²SCAN single point with band energies, 4 runs (5 atoms): from 4 s (121 k-points, bands at 4 k-points) to 7 s (169 k-points, bands at 88 k-points) on 4 vCPUs (AMD EPYC), summing to 23 s.", "Our DFT code, HSE06 single point with band energies (5 atoms, 100 k-points, bands at 4 k-points): 38 s on 16 vCPUs (AMD EPYC).", "Our DFT code, r²SCAN DFPT permittivity and Born charges with their ground state (5 atoms, 64 k-points): 3.6 min on 4 vCPUs (AMD EPYC).", "Our DFT code, r²SCAN DFPT Γ-point phonons with their ground state (5 atoms, 64 k-points): 7.0 min on 4 vCPUs (AMD EPYC).", "pydefect, finite-size charge corrections, 14 runs: 3 s each on 4 vCPUs (AMD EPYC), summing to 42 s.", "Its runs, timed or not, include those on the perfect crystal, and the semilocal search for the defect's structures."]}}